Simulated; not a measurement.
{"material": "amorphous Ge₂₈Se₄₉S₂₃", "family": "selector and phase-change alloys", "design": {"base": "Se", "second": "Ge", "second_percent": 28, "third": "S", "third_percent": 23, "fourth": null, "fourth_percent": 0}, "nominal_atomic_percent": {"Ge": 28.0, "S": 23.0, "Se": 49.0}, "method": "One cell of this glass, which learned potentials quenched from the melt and DFT then relaxed. One cell's values scatter about the glass's. The melts were cooled under a load, which was chosen to bring six trial glasses near their measured densities. So fast a quench leaves more disorder than a real glass has, and the composition may really crystallise or unmix. VASP then calculated the cells in r²SCAN+rVV10 at one k-point, without spin. A learned potential proposes how the ions follow a strain or a field, and directions in which it slides are pinned. That can leave one cell's modulus a fifth too high. The moduli are Voigt's averages, an upper bound. Neighbours are counted within 0.4 Å of the sum of their covalent radii but not across four-membered rings, and their means are over the atoms. The mean bond length averages each kind of bond's median. The formation energy is from the elements' crystals and molecules, with no correction. The electrons' responses are plain r²SCAN's. The spectrum is of independent electrons on a finer mesh, with the empty bands raised by HSE06's shift. Tauc's line is fitted where α is 100,000 to 400,000 per cm. The index is at 1550 nm, from that spectrum alone. The index leaves out the defects' absorption, below the Tauc gap or under 0.25 eV in r²SCAN. A nearly gapless cell's index can be a fifth from the others'.", "check_against_measurements": {"summary": "Against measurements on chalcogenide films and glasses, this method's mean error, and its root-mean-square error in a change, were: density 3% low and 4% (32 cases, and 1 with no value); Young's modulus 14% low and 20% (32 cases); index 7% high and 11% (18 cases); dielectric constant κ 4% high and 24% (8 cases, and 2 with no value); Tauc gap 22% low and 29% (27 cases). Over amorphous materials of all sorts, they were 1% high and 2% for 50 bond lengths, and 1% high and 13% for 53 coordination numbers. Between like materials the Tauc gap did no better than predicting no change. There were too few cases to judge dielectric constant κ. No formation energy or thermal conductivity was compared.", "properties": {"density": {"bar": "met", "least_change_taken_as_resolved": "10%"}, "Young's modulus": {"bar": "missed, with an error in a change of 20%, against a bar of 13% and 44% for predicting no change", "least_change_taken_as_resolved": "22%"}, "refractive index": {"bar": "missed, with an error in a change of 11%, against a bar of 3.5% and 22% for predicting no change", "least_change_taken_as_resolved": "13%"}, "mean bond length": {"bar": "missed, with an error in a change of 2.7% among films, against a bar of 2% and 22% for predicting no change", "least_change_taken_as_resolved": "4%"}, "mean coordination number": {"bar": "missed, with an error in a change of 13% (15% among films), against a bar of 10% and 69% for predicting no change", "least_change_taken_as_resolved": "17%"}}, "failed": {"Tauc gap, between like materials": "an error in a change of 29%, against a bar of 9% and 24% for predicting no change"}}, "atoms_in_the_cell": {"Ge": 28, "S": 23, "Se": 49}, "density_g_per_cm3": 3.5, "youngs_modulus_gpa": 11.612, "mean_coordination": 2.56, "mean_bond_length_angstrom": 2.328, "formation_energy_ev_per_atom": -0.175, "static_dielectric_constant": 6.618, "refractive_index": 2.236, "tauc_gap_ev": 1.913, "bulk_modulus_gpa": 8.737, "shear_modulus_gpa": 4.541, "electronic_dielectric_constant": 4.962, "hse06_gap_between_levels_at_gamma_ev": 1.658, "failures": [], "structure_from_the_learned_potential": {"cubic_cell_side_angstrom": 14.587, "positions_angstrom": {"Ge": [[7.95, 4.838, 2.151], [4.527, 13.943, 8.687], [0.6, 5.309, 3.078], [6.343, 3.11, 14.19], [7.829, 7.807, 11.081], [2.068, 4.369, 11.789], [9.115, 1.69, 1.192], [7.714, 10.995, 11.797], [9.043, 3.767, 7.679], [0.749, 8.335, 3.062], [2.539, 0.166, 6.718], [0.43, 5.773, 0.071], [9.178, 13.539, 3.446], [4.557, 1.6, 11.549], [14.331, 10.389, 0.535], [6.941, 5.361, 5.609], [13.53, 6.212, 11.775], [1.724, 13.175, 0.45], [10.812, 5.804, 10.965], [7.584, 9.846, 8.095], [0.488, 2.842, 5.516], [1.064, 10.662, 5.708], [3.794, 0.58, 0.245], [1.616, 9.272, 8.273], [12.205, 2.442, 6.484], [11.446, 2.448, 9.974], [11.728, 12.883, 11.703], [8.977, 10.987, 5.71]], "S": [[4.836, 14.511, 12.975], [6.853, 5.174, 0.225], [1.973, 2.297, 7.066], [5.819, 10.078, 12.547], [5.637, 3.47, 12.118], [0.248, 6.844, 4.639], [9.766, 10.22, 3.778], [6.683, 8.234, 2.483], [9.853, 3.7, 1.841], [11.829, 4.561, 9.402], [2.313, 14.037, 8.848], [1.592, 0.732, 14.484], [4.74, 14.334, 6.504], [13.501, 8.911, 2.018], [6.834, 4.035, 7.395], [8.599, 5.73, 11.138], [8.105, 1.823, 13.801], [9.804, 5.885, 7.621], [1.346, 3.939, 13.886], [11.415, 11.684, 13.584], [14.483, 9.123, 6.832], [0.16, 7.398, 13.208], [9.298, 9.478, 11.394]], "Se": [[14.331, 12.531, 1.53], [8.619, 7.065, 2.657], [9.082, 2.413, 9.653], [13.591, 4.422, 6.478], [2.03, 11.831, 13.106], [3.003, 7.812, 10.882], [3.951, 5.866, 11.708], [0.298, 4.939, 10.339], [8.36, 11.465, 2.601], [2.199, 10.026, 3.672], [12.639, 1.129, 8.428], [3.776, 13.278, 1.673], [13.438, 1.29, 4.815], [13.449, 14.544, 11.704], [2.357, 2.18, 10.918], [14.341, 12.613, 5.513], [2.012, 9.919, 14.454], [6.491, 8.03, 13.041], [14.416, 11.968, 9.571], [8.276, 12.937, 12.975], [1.887, 3.495, 3.695], [9.379, 13.318, 5.802], [2.064, 6.722, 1.63], [2.835, 7.279, 8.549], [1.668, 13.725, 4.744], [5.1, 6.885, 5.585], [7.25, 11.88, 9.516], [10.977, 0.338, 0.662], [9.885, 9.89, 7.617], [4.912, 11.763, 9.616], [6.735, 3.76, 3.868], [9.589, 13.897, 11.3], [11.369, 14.134, 2.845], [5.053, 7.02, 3.227], [12.134, 7.731, 10.565], [2.929, 10.868, 7.113], [12.844, 10.043, 13.282], [7.639, 0.561, 2.686], [12.127, 11.575, 9.749], [6.521, 8.029, 9.094], [9.964, 2.619, 5.784], [12.275, 1.938, 12.173], [0.846, 10.002, 10.41], [5.878, 0.991, 9.69], [9.097, 6.439, 5.585], [13.357, 5.056, 1.592], [11.798, 5.064, 12.993], [4.693, 2.527, 1.197], [6.666, 10.471, 6.035]]}}, "structure_relaxed_by_dft": {"cubic_cell_side_angstrom": 14.66, "positions_angstrom": {"Ge": [[7.839, 4.857, 2.223], [4.564, 14.095, 8.765], [1.984, 4.977, 2.71], [6.251, 3.14, 14.32], [7.915, 7.871, 11.204], [2.235, 4.528, 11.73], [9.04, 1.714, 1.257], [7.738, 11.08, 11.816], [8.981, 3.74, 7.826], [1.426, 8.259, 2.856], [2.329, 0.215, 7.003], [0.942, 6.106, 0.079], [9.134, 13.559, 3.412], [4.563, 1.674, 11.597], [14.526, 10.374, 0.576], [6.915, 5.364, 5.735], [13.641, 6.252, 11.921], [1.487, 13.373, 0.279], [10.896, 5.805, 11.129], [7.684, 9.861, 8.133], [0.301, 2.709, 5.595], [1.134, 10.655, 5.5], [3.648, 0.631, 0.232], [1.453, 9.229, 8.104], [12.093, 2.405, 6.572], [11.433, 2.457, 10.11], [11.798, 12.893, 11.934], [8.982, 10.992, 5.689]], "S": [[4.737, 0.006, 13.039], [6.727, 5.21, 0.309], [1.351, 2.128, 7.508], [5.816, 10.135, 12.47], [5.639, 3.54, 12.218], [1.526, 6.652, 4.351], [9.642, 10.225, 3.696], [6.52, 8.176, 2.575], [9.755, 3.728, 1.933], [11.888, 4.56, 9.537], [2.366, 14.017, 9.113], [1.446, 0.926, 14.59], [4.574, 0.078, 6.638], [14.036, 8.815, 2.119], [6.775, 4.028, 7.522], [8.663, 5.785, 11.318], [8.025, 1.849, 13.936], [9.822, 5.819, 7.728], [1.808, 4.23, 13.881], [11.49, 11.76, 13.86], [14.61, 8.993, 6.461], [0.201, 7.553, 13.202], [9.366, 9.577, 11.45]], "Se": [[14.335, 12.556, 1.524], [8.464, 7.088, 2.78], [9.045, 2.523, 9.89], [13.446, 4.378, 6.391], [1.585, 12.202, 12.901], [3.05, 7.919, 10.725], [4.123, 5.992, 11.441], [0.336, 5.035, 10.407], [8.216, 11.504, 2.598], [2.444, 10.28, 3.544], [12.488, 1.076, 8.538], [3.586, 13.277, 1.454], [13.269, 1.133, 4.97], [13.477, 14.602, 11.824], [2.417, 2.294, 10.892], [14.395, 12.574, 5.466], [2.025, 10.208, 14.162], [6.545, 8.152, 13.131], [14.305, 11.887, 9.497], [8.245, 13.007, 13.047], [2.002, 2.936, 4.045], [9.431, 13.32, 5.764], [2.681, 7.589, 0.905], [2.765, 7.3, 8.438], [1.61, 13.85, 4.947], [5.152, 6.971, 5.81], [7.38, 11.952, 9.509], [10.892, 0.363, 0.643], [9.971, 9.894, 7.571], [5.03, 11.848, 9.478], [6.57, 3.836, 3.933], [9.673, 13.941, 11.45], [11.318, 14.097, 2.754], [4.875, 7.051, 3.476], [12.188, 7.735, 10.679], [2.809, 10.92, 7.142], [12.775, 9.991, 13.608], [7.594, 0.564, 2.769], [12.051, 11.557, 9.963], [6.615, 8.077, 9.196], [9.815, 2.523, 5.953], [12.278, 1.911, 12.302], [0.64, 9.875, 10.265], [6.012, 0.922, 9.876], [9.088, 6.368, 5.691], [14.27, 5.177, 1.711], [11.906, 5.103, 13.156], [4.648, 2.495, 1.271], [6.674, 10.525, 6.124]]}}, "run_times": ["melt and quench on a learned NEP in LAMMPS, and an anneal on PET-MAD-S 1.6, 6 runs (100 atoms): 662 to 1,151 s each on 4 vCPUs (AMD EPYC, Intel Xeon).", "r²SCAN+rVV10 relaxation in VASP, 6 runs (100 atoms): 329 to 2,571 s each on 16 vCPUs (AMD EPYC, Intel Xeon).", "r²SCAN response to a field in VASP, 4 runs (100 atoms): 1,100 to 1,760 s each on 16 vCPUs (Intel Xeon).", "r²SCAN+rVV10 force constants in VASP, 4 runs (100 atoms): 695 to 991 s each on 16 vCPUs (AMD EPYC, Intel Xeon).", "r²SCAN+rVV10 elastic constants in VASP, 6 runs (100 atoms): 583 to 1,169 s each on 16 vCPUs (AMD EPYC, Intel Xeon).", "HSE06 levels in VASP, 4 runs (100 atoms): 153 to 191 s each on 16 vCPUs (Intel Xeon).", "r²SCAN optical spectrum in VASP, 4 runs (100 atoms): 513 to 799 s each on 16 vCPUs (AMD EPYC, Intel Xeon)."]}